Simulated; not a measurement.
{"material": "amorphous Si₇₆Al₂₄ oxynitride with 72% N", "family": "silicate glasses and oxynitrides", "design": {"base": "Si", "second": "Al", "second_percent": 24, "third": null, "third_percent": 0, "fourth": null, "fourth_percent": 0, "nitrogen": 72}, "nominal_atomic_percent": {"Al": 10.07, "N": 41.78, "O": 16.25, "Si": 31.9}, "method": "One cell of this glass, which learned potentials quenched from the melt and DFT then relaxed. One cell's values scatter about the glass's. Springs kept the hot anions from pairing. So fast a quench leaves more disorder than a real glass has, and the composition may really crystallise or unmix. VASP then calculated the cells in r²SCAN+rVV10 at one k-point, without spin. A cell counts as relaxed if no force is over 0.15 eV/Å. A learned potential proposes how the ions follow a strain or a field, and directions in which it slides are pinned. That can leave one cell's modulus a fifth too high. The moduli are Voigt's averages, an upper bound. Neighbours are counted within 1.32 times the cation's usual distance to its three nearest anions, and their means are over the cations. The mean bond length averages each kind of bond's median. The formation energy is from the elements' crystals and molecules, whose runs had their own cutoff and k-meshes, with no correction. The electrons' responses are plain r²SCAN's. The spectrum is of independent electrons on a finer mesh, with the empty bands raised by HSE06's shift. Tauc's line is fitted where α is 30,000 to 200,000 per cm, and no gap is given where it ends well below the cells' lowest transitions. The index is at 633 nm, from ε∞ in a finite field, with that spectrum's dispersion.", "check_against_measurements": {"summary": "Against measurements on dense films and bulk glasses of oxides and oxynitrides, this method's mean error, and its root-mean-square error in a change, were: density 1% low and 5% (45 cases); Young's modulus 18% low and 21% (29 cases); index 1% high and 3% (34 cases); dielectric constant κ 3% low and 37% (76 cases); Tauc gap 13% low and 23% (31 cases, and 1 with no value). Over amorphous materials of all sorts, they were 1% high and 2% for 50 bond lengths, and 1% high and 13% for 53 coordination numbers. No formation energy or thermal conductivity was compared.", "properties": {"density": {"bar": "met", "least_change_taken_as_resolved": "12%"}, "Young's modulus": {"bar": "missed, with an error in a change of 21% (23% among films), against a bar of 11% and 64% for predicting no change", "least_change_taken_as_resolved": "26%"}, "refractive index": {"bar": "missed, with an error in a change of 4.1% among films, against a bar of 3.5% and 19% for predicting no change", "least_change_taken_as_resolved": "7%"}, "dielectric constant κ": {"bar": "missed, with an error in a change of 37% (45% among films), against a bar of 15% and 90% for predicting no change", "least_change_taken_as_resolved": "45%"}, "Tauc gap": {"bar": "missed, with an error in a change of 23%, against a bar of 9% and 39% for predicting no change", "least_change_taken_as_resolved": "26%"}, "mean bond length": {"bar": "missed, with an error in a change of 2.7% among films, against a bar of 2% and 22% for predicting no change", "least_change_taken_as_resolved": "4%"}, "mean coordination number": {"bar": "missed, with an error in a change of 13% (15% among films), against a bar of 10% and 69% for predicting no change", "least_change_taken_as_resolved": "17%"}}}, "atoms_in_the_cell": {"Al": 10, "N": 42, "O": 16, "Si": 32}, "density_g_per_cm3": 2.944, "youngs_modulus_gpa": 205.602, "mean_coordination": 4.024, "mean_bond_length_angstrom": 1.749, "formation_energy_ev_per_atom": -1.585, "bulk_modulus_gpa": 134.118, "shear_modulus_gpa": 82.604, "failures": [], "structure_from_the_learned_potential": {"cubic_cell_side_angstrom": 10.452, "positions_angstrom": {"Al": [[1.442, 0.452, 5.347], [8.739, 5.487, 1.088], [5.033, 8.73, 1.576], [5.892, 3.589, 9.245], [3.03, 6.129, 7.098], [0.664, 4.257, 8.005], [8.399, 8.264, 10.076], [5.931, 6.548, 7.598], [1.749, 0.622, 8.624], [9.538, 10.083, 3.327]], "N": [[8.775, 3.405, 5.315], [3.118, 4.184, 4.81], [2.636, 4.394, 7.546], [0.934, 0.132, 10.153], [5.945, 2.938, 0.487], [7.629, 6.91, 3.714], [2.522, 9.96, 3.716], [4.974, 5.635, 3.527], [7.76, 9.106, 8.54], [0.617, 3.47, 3.563], [5.249, 8.503, 3.444], [3.437, 10.362, 8.341], [10.376, 8.419, 3.537], [2.157, 7.688, 7.164], [4.491, 0.163, 1.586], [2.764, 7.356, 3.553], [8.982, 1.533, 9.958], [7.085, 3.98, 3.142], [6.462, 8.219, 0.263], [4.014, 9.209, 5.815], [0.317, 8.131, 9.08], [8.908, 6.526, 10.113], [8.816, 3.581, 1.258], [9.607, 3.611, 8.761], [4.534, 2.564, 8.499], [6.801, 9.016, 5.73], [5.791, 0.303, 9.677], [6.903, 1.358, 2.004], [9.597, 8.218, 6.532], [4.67, 6.003, 6.405], [1.645, 8.241, 1.225], [1.088, 5.364, 9.802], [0.786, 3.135, 0.813], [7.433, 1.546, 4.755], [1.307, 10.032, 7.001], [9.871, 5.897, 5.007], [0.661, 3.67, 6.242], [9.98, 1.035, 2.122], [2.568, 4.892, 2.116], [7.64, 6.699, 6.963], [4.403, 6.948, 1.153], [7.74, 9.657, 3.329]], "O": [[5.654, 0.638, 6.996], [10.29, 5.932, 7.687], [6.871, 5.766, 1.36], [5.207, 0.559, 4.21], [5.888, 3.853, 5.451], [9.444, 9.323, 0.635], [2.493, 1.78, 5.792], [3.219, 3.96, 10.241], [5.834, 5.581, 9.327], [3.059, 2.177, 2.937], [5.293, 8.105, 8.298], [1.748, 2.366, 8.616], [10.119, 0.72, 4.842], [9.754, 5.999, 2.362], [8.986, 1.315, 7.145], [7.139, 2.909, 8.257]], "Si": [[1.519, 8.383, 2.846], [7.193, 3.27, 4.688], [3.644, 6.209, 2.514], [0.786, 8.944, 0.053], [5.795, 6.565, 0.276], [7.173, 3.02, 1.683], [3.088, 3.292, 8.783], [7.914, 8.453, 6.987], [6.198, 9.13, 9.223], [6.837, 0.618, 3.492], [10.387, 6.455, 9.336], [9.786, 3.067, 10.31], [1.868, 4.489, 0.555], [6.61, 5.635, 3.052], [5.469, 10.109, 5.763], [4.682, 4.931, 5.094], [3.727, 8.595, 4.234], [4.809, 0.914, 8.375], [6.859, 8.407, 4.072], [8.589, 2.273, 8.416], [9.261, 6.503, 6.501], [0.599, 8.489, 7.395], [10.33, 2.721, 2.21], [9.89, 0.493, 0.454], [5.692, 1.182, 0.739], [3.658, 0.665, 2.983], [2.29, 3.378, 6.092], [8.944, 1.693, 5.573], [9.462, 6.901, 3.646], [10.223, 4.196, 4.951], [2.974, 9.23, 7.162], [2.38, 3.676, 3.322]]}}, "structure_relaxed_by_dft": {"cubic_cell_side_angstrom": 10.432, "positions_angstrom": {"Al": [[1.451, 0.454, 5.327], [8.726, 5.476, 1.09], [5.023, 8.713, 1.567], [5.884, 3.593, 9.214], [3.025, 6.127, 7.083], [0.668, 4.237, 7.997], [8.387, 8.242, 10.055], [5.92, 6.534, 7.586], [1.743, 0.63, 8.605], [9.52, 10.064, 3.313]], "N": [[8.755, 3.392, 5.303], [3.105, 4.192, 4.807], [2.627, 4.4, 7.532], [0.917, 0.134, 10.126], [5.933, 2.944, 0.474], [7.62, 6.893, 3.703], [2.509, 9.943, 3.721], [4.963, 5.622, 3.515], [7.753, 9.087, 8.525], [0.62, 3.458, 3.56], [5.237, 8.494, 3.44], [3.43, 10.352, 8.334], [10.355, 8.402, 3.536], [2.153, 7.684, 7.152], [4.477, 0.16, 1.577], [2.756, 7.341, 3.552], [8.942, 1.523, 9.945], [7.068, 3.966, 3.139], [6.458, 8.202, 0.267], [4.012, 9.195, 5.811], [0.308, 8.11, 9.062], [8.876, 6.499, 10.083], [8.803, 3.571, 1.267], [9.587, 3.588, 8.736], [4.525, 2.57, 8.47], [6.795, 9.007, 5.711], [5.787, 0.313, 9.655], [6.868, 1.369, 2.007], [9.581, 8.196, 6.514], [4.661, 6.012, 6.385], [1.636, 8.226, 1.228], [1.092, 5.347, 9.77], [0.786, 3.127, 0.809], [7.407, 1.525, 4.757], [1.303, 10.024, 6.988], [9.866, 5.879, 5.002], [0.658, 3.626, 6.239], [9.957, 1.034, 2.121], [2.558, 4.884, 2.113], [7.623, 6.685, 6.953], [4.394, 6.937, 1.149], [7.727, 9.635, 3.303]], "O": [[5.647, 0.646, 6.979], [10.272, 5.909, 7.673], [6.853, 5.739, 1.354], [5.175, 0.571, 4.192], [5.868, 3.844, 5.445], [9.427, 9.296, 0.642], [2.515, 1.772, 5.78], [3.223, 3.962, 10.222], [5.822, 5.57, 9.304], [3.077, 2.183, 2.94], [5.284, 8.092, 8.286], [1.744, 2.374, 8.601], [10.105, 0.712, 4.83], [9.751, 5.981, 2.354], [8.972, 1.295, 7.133], [7.121, 2.907, 8.221]], "Si": [[1.515, 8.371, 2.85], [7.171, 3.252, 4.686], [3.632, 6.199, 2.507], [0.783, 8.928, 0.05], [5.784, 6.553, 0.274], [7.15, 3.023, 1.678], [3.087, 3.298, 8.762], [7.901, 8.44, 6.968], [6.193, 9.116, 9.209], [6.823, 0.611, 3.481], [10.364, 6.437, 9.318], [9.762, 3.057, 10.289], [1.867, 4.478, 0.555], [6.598, 5.62, 3.052], [5.462, 10.094, 5.753], [4.669, 4.932, 5.083], [3.721, 8.573, 4.239], [4.802, 0.923, 8.357], [6.848, 8.392, 4.057], [8.564, 2.257, 8.399], [9.24, 6.483, 6.489], [0.596, 8.478, 7.378], [10.313, 2.716, 2.209], [9.86, 0.493, 0.458], [5.671, 1.186, 0.736], [3.66, 0.663, 2.988], [2.293, 3.365, 6.083], [8.926, 1.681, 5.563], [9.456, 6.884, 3.641], [10.209, 4.177, 4.952], [2.97, 9.224, 7.155], [2.381, 3.67, 3.32]]}}, "run_times": ["melt and quench on the learned potential PET-MAD-S 1.6 (with VASP's single points, to correct its pressure), 6 runs (98 to 100 atoms): 5,933 to 7,920 s each on 4 vCPUs (AMD EPYC).", "r²SCAN+rVV10 relaxation in VASP, 6 runs (98 to 100 atoms): 166 to 1,343 s each on 16 vCPUs (AMD EPYC).", "r²SCAN response to a field in VASP, with no result: 355 s on 16 vCPUs (AMD EPYC).", "r²SCAN+rVV10 elastic constants in VASP, 6 runs (98 to 100 atoms): 457 to 1,428 s each on 16 vCPUs (AMD EPYC, Intel Xeon).", "HSE06 levels in VASP, 4 runs (98 to 100 atoms): 102 to 1,617 s each on 16 vCPUs (AMD EPYC, Intel Xeon).", "r²SCAN optical spectrum in VASP, 4 runs (98 to 100 atoms): 340 to 830 s each on 16 vCPUs (AMD EPYC, Intel Xeon).", "r²SCAN response to a field in VASP, 3 runs (98 to 100 atoms): 431 to 857 s each on 16 vCPUs (AMD EPYC, Intel Xeon).", "r²SCAN+rVV10 force constants in VASP, 3 runs (98 to 100 atoms): 403 to 934 s each on 16 vCPUs (AMD EPYC)."]}